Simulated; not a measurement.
{"formula": "SrAl", "space_group": "P6_3/mmc", "property": "orbital make-up of the electronic states", "method": {"name": "r²SCAN+rVV10, with Löwdin's projections of the states", "program": "our DFT code", "known_error": "In our tests on 61 crystals, our DFT code and VASP agreed within 0.05 eV on a centre and 1 point on a share nine times in ten, but another choice of orbitals often changes a share by 10 to 60% of itself, and typically moves a centre by 0.1 eV, or by 0.3 for an early metal's d and 0.7 for a metal's p."}, "notes": ["Our DFT code projects the states on free atoms' orbitals, made orthogonal by Löwdin's method, and our own script averages over energy, so counts and shares are approximate.", "A shell's centre is the mean energy of the middle 80% of its filled states, over all its element's atoms, and its marks are the means around their 10% and 90% points. Its count includes its share of the bonds, so a formally empty shell has one too.", "Energies are from the Fermi level, and states are counted down to −17 eV. A shell may have gaps between its marks, so its centre is a mean and needn't be a level. Weight in a distant band can pull a mark far out, and the centre too.", "Densities of states are of both spins, and are converged to about 5%, except beside narrow peaks and in dips. Those at the Fermi level are averaged over about 0.1 eV, so beside a steep edge they take in its tail.", "The rest of the states lies in shells that aren't named, such as most elements' outer s, or in no orbital, as between the atoms. Most metals' empty p shells aren't projected on, so their neighbours' counts and shares take in part of that weight.", "The empty d shell of Sr is projected on for the shares, and not for the counts.", "The d shell of Sr is wide enough to take in part of the neighbours' states, so its weight at the Fermi level can be too high."], "structure": {"cell": {"a": 4.493, "c": 16.829}, "sites": [["Sr", "4f", "1/3", "2/3", 0.6146], ["Al", "2b", 0, 0, 0.25], ["Al", "2c", "1/3", "2/3", 0.25]], "relaxed_in": "r²SCAN+rVV10", "starting_structure": "a calculated one from the Alexandria database"}, "values": {"filled_shells": {"Al 3p": {"electrons_per_atom": 2.8, "centre_eV": -1.94, "lower_mark_eV": -5.2, "upper_mark_eV": -0.4}}, "states_at_the_fermi_level_per_eV_per_atom": 0.4, "mean_states_per_eV_per_atom_in_ranges_from_the_fermi_level": {"−1.5 to 0 eV": 0.68, "−0.3 to 0 eV": 0.66, "0 to 0.3 eV": 0.42, "0 to 1.5 eV": 0.75}, "shares_at_the_fermi_level_percent": {"Sr 4d": 54, "Al 3p": 31, "the rest": 16}, "states_at_the_fermi_level_per_eV_per_atom_of_its_element": {"Sr 4d": 0.43, "Al 3p": 0.24}}, "ground_state": {"method": "r²SCAN+rVV10", "program": "our DFT code", "energy_above_hull_meV_per_atom": 32, "magnetic_order": "none"}, "notes_on_the_results": {"notes": ["Within 1.5 eV of the Fermi level the density of states, per eV and atom and averaged over about 0.1 eV, is highest (0.97) at −0.30 eV. It stays above half of that from −1.68 to −0.08 eV, which reaches beyond those 1.5 eV. Within 1.5 eV of the Fermi level it is lowest (0.34) at +0.05 eV.", "The remaining notes are on the crystal's structure and ground state.", "Another structure of this formula, one built by analogy with a form of EuAl, in space group Pmmn, lies 21 meV per atom below the crystal."]}, "run_times": {"this_property": ["Our DFT code, r²SCAN+rVV10 single point with density of states, 2 runs (8 atoms, 243 k-points, 1,156-point k-mesh for the density of states): 7 to 10 s each on 16 vCPUs (AMD EPYC).", "Of these, the runs added for the analysis of the shells (methods run: r²SCAN+rVV10) used 2.7 vCPU-minutes.", "Of these, the runs added for the analysis of the Fermi level (methods run: r²SCAN+rVV10) used 1.9 vCPU-minutes.", "A calculation may also rest on runs that weren't added for it."]}}